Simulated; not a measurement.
{"formula": "Sc4MgPd3", "space_group": "P4/mmm", "property": "optical response and colour of a metal", "method": {"name": "r²SCAN", "program": "dft", "known_error": "In our tests on 21 metals, its reflectance near 633 nm missed the measured one by 4 percentage points in the median, but by 19 to 28 in copper, TiN and AuAl₂, and in an earlier test by 38 in VN."}, "notes": ["The spectrum is that of independent particles, without local fields or spin–orbit coupling. The free electrons' damping isn't calculated, but taken as 0.1 eV. The transitions between bands are smeared by 0.1 eV, and their lifetimes, which would smooth peaks and dips, are left out.", "A reflectance is a flat surface's at normal incidence, and the colour is that of its mirror reflection in daylight. They and ε are means over polarisations. The film is free-standing and has that mean ε, and the sunlight is AM1.5G. The sphere is far smaller than the wavelength, and a value for a range is a mean over photon energy. The dip is the lowest clear local minimum from 390 to 750 nm, and its place is only rough.", "The lowest plasmon is taken as the first energy at which ε₁ rises through zero with an ε₂ under 2, or under 5 if that zero is sharp. The strongest peak of energy loss can lie far higher. Over 8 eV ε₁ often grazes zero, so the plasmon can be many eV wide, and another zero could have counted. Its energy hasn't been tested against measurement."], "values": {"unscreened_plasma_energy_of_free_electrons_eV": 4.62, "polarisation_of_plasmon_and_onset": "none, as they are those of the mean ε", "lowest_plasmon_eV": 12.04, "interband_onset_eV": null, "reflectance_percent": {"450 nm": 33, "550 nm": 36, "633 nm": 46, "650 nm": 49}, "permittivity_at_633_nm": {"ε1": -2.4, "ε2": 7.4}, "dip_in_reflectance": {"wavelength_nm": 420, "reflectance_percent": 31}, "interband_ε2": {"0.5 eV": 65, "0.75 eV": 40, "1 eV": 23, "1.25 eV": 13, "1.5 eV": 8.6, "2 eV": 7.0, "3 eV": 7.1, "5 eV": 12}, "plasmonic_quality_−ε1/ε2_at_633_nm": 0.33, "colour_CIELAB": {"L*": 68, "a*": 4, "b*": 5, "C*": 7}, "sunlight_absorbed_by_an_opaque_piece_percent": 42, "daylight_through_a_10_nm_film_percent": 49, "width_of_hyperbolic_range_eV": 0.0, "absorption_of_a_small_sphere_in_water_um2_per_um3": {"400 to 700 nm": 26, "700 to 1350 nm": 8.7}, "mean_interband_ε2_from_800_to_2500_nm": 27}, "structure": {"cell": {"a": 4.717, "c": 6.748}, "sites": [["Sc", "4i", 0, 0.5, 0.2613], ["Mg", "1a", 0, 0, 0], ["Pd", "1b", 0, 0, 0.5], ["Pd", "1c", 0.5, 0.5, 0], ["Pd", "1d", 0.5, 0.5, 0.5]], "relaxed_in": "r²SCAN", "starting_structure": "a calculated one from the Alexandria database"}, "ground_state": {"method": "r²SCAN", "program": "dft", "energy_above_hull_meV_per_atom": 45, "magnetic_order": "none"}, "notes_on_the_results": {"notes": ["The mean ε₁ first rises through zero at 2.16 eV, but with an ε₂ of 7.3 that is too damped to count as a plasmon. The lowest zero that is sharp, or has little loss, is the plasmon at 12.04 eV.", "Up to 8 eV, the mean ε₂ of the transitions between bands has a local peak of 12 at 4.8 eV. It is already over 1 at 0.3 eV, the lowest energy that is looked at, so no onset is given. A clear window, in which it stays under 1 just above the plasmon, is looked for only where the plasmon lies under 5 eV.", "At 633 nm, depending on the polarisation, it reflects 47% across c and 45% along c, a contrast of 2 points.", "Between 0.5 and 5 eV, a small sphere of it in water absorbs with its most prominent peak at 2.01 eV, where its cross-section for each volume is 29 μm² per μm³ and ε is −2.0 + 6.6i for the polarisation that absorbs most. By 5 eV that cross-section has risen further, to 44. The sphere's plasmon needs ε₁ near −3.5 and a small ε₂.", "From 4.84 eV to 5.00 eV, ε₁ is negative for one polarisation and positive for another. But to count as hyperbolic it has to be larger in size than ε₂ in both, and no such range is 0.05 eV wide. Within that stretch it comes nearest at 4.91 eV, where ε is −1.1 + 12i across c and 0.92 + 11i along c."]}, "run_times": {"this_property": ["r²SCAN single point with independent-particle optics (8 atoms, 392 k-points, 196-point k-mesh for the optics, 136 bands, k·p interpolation between the k-points): 81 s on 4 vCPUs (AMD EPYC)."]}}